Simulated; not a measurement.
{"formula": "Bi(SO3)F", "space_group": "P2_1/m", "property": "Seebeck coefficient against doping and temperature", "of": {"carriers": "holes"}, "method": {"name": "Boltzmann equation at a constant relaxation time, on r²SCAN's bands with spin–orbit coupling", "program": "The DFT code and BoltzTraP2 26.3.1", "known_error": "In our only tests with gaps over 1 eV in r²SCAN, on three oxides and TiCoSb, whose gaps reach 2.2 eV, it fell short of all 14 measured coefficients, typically by a third."}, "notes": ["BoltzTraP2 interpolated the bands from 195 k-points that symmetry leaves distinct, and misses further points near the edges by about 1 meV.", "Each mass is that of one parabolic band with as many holes and the same conductivity or Seebeck coefficient.", "The values without an axis are for grains of all orientations side by side. In so low a symmetry the axes are the conductivity's principal ones, which are found anew at each doping and temperature.", "While one sign of carrier conducts, the coefficient depends on how the relaxation time changes with energy, and not on its length. The second set of values has scattering in proportion to the density of states, which in doped crystals missed measurements by more, nearly always falling short, and sometimes had the wrong sign.", "Doping only moves the Fermi level in the static crystal's bands, which is crude at 10²¹ per cm³. Phonon drag and polarons are left out, and whether the crystal can be so doped or so heated isn't calculated.", "The remaining notes are on the crystal's structure and ground state.", "With spin–orbit coupling a gap in r²SCAN is usually too narrow, so it needn't be nearer the real one than the gap without."], "caution": "Some of these results are doubtful; see the notes after them.", "structure": {"cell": {"a": 4.555, "b": 7.05, "c": 6.488, "beta": 89.46}, "sites": [["Bi", "2e", 0.0908, 0.25, 0.1566], ["S", "2e", 0.8598, 0.25, 0.6674], ["O", "2e", 0.1033, 0.25, 0.5039], ["O", "4f", 0.0569, 0.5838, 0.1866], ["F", "2e", 0.6208, 0.25, 0.1953]], "relaxed_in": "r²SCAN", "starting_structure": "a calculated one, made by putting other elements into a structure from the Materials Project or the Crystallography Open Database and relaxing it with the learned potential PET-OMat"}, "values": {"net_doping_per_cm3": [1e+18, 1e+19, 1e+20, 1e+21], "seebeck_coefficient_microvolt_per_K": {"300 K": [677, 479, 282, 100], "600 K": [745, 546, 348, 155], "900 K": [779, 581, 382, 185]}, "seebeck_coefficient_with_scattering_by_density_of_states_microvolt_per_K": {"300 K": [641, 443, 250, 74], "600 K": [714, 515, 318, 127], "900 K": [753, 555, 357, 163]}, "seebeck_coefficient_by_axis_microvolt_per_K": {"best conducting": {"300 K": [676, 478, 281, 102], "600 K": [750, 552, 354, 163], "900 K": [788, 590, 391, 196]}, "second": {"300 K": [671, 473, 274, 76], "600 K": [716, 518, 319, 116], "900 K": [741, 542, 344, 175]}, "third": {"300 K": [688, 491, 297, 117], "600 K": [753, 555, 356, 155], "900 K": [775, 576, 378, 141]}}, "conductivity_over_relaxation_time_1e18_per_ohm_m_s": {"300 K": [0.012, 0.12, 1.2, 12], "600 K": [0.011, 0.11, 1.1, 10], "900 K": [0.0098, 0.098, 0.97, 9.1]}, "conductivity_over_relaxation_time_by_axis_1e18_per_ohm_m_s": {"best conducting": {"300 K": [0.024, 0.24, 2.4, 23], "600 K": [0.023, 0.23, 2.3, 22], "900 K": [0.021, 0.21, 2.1, 20]}, "second": {"300 K": [0.0072, 0.072, 0.72, 6.4], "600 K": [0.0058, 0.057, 0.57, 4.7], "900 K": [0.0043, 0.043, 0.43, 4.0]}, "third": {"300 K": [0.0047, 0.047, 0.47, 5.2], "600 K": [0.0048, 0.048, 0.48, 4.7], "900 K": [0.0043, 0.043, 0.42, 3.6]}}, "fermi_level_below_the_valence_band_top_eV": {"300 K": [-0.14, -0.08, -0.02, 0.08], "600 K": [-0.33, -0.21, -0.09, 0.05], "900 K": [-0.54, -0.37, -0.19, 0.02]}, "conductivity_mass_in_electron_masses": {"300 K": [2.3, 2.3, 2.3, 2.4], "600 K": [2.5, 2.5, 2.6, 2.7], "900 K": [2.9, 2.9, 2.9, 3.1]}, "seebeck_mass_in_electron_masses": {"300 K": [4.1, 4.1, 4.1, 3.6], "600 K": [3.5, 3.5, 3.5, 3.2], "900 K": [3.0, 3.0, 3.0, 2.8]}, "highest_power_factor_over_relaxation_time_1e10_W_per_m_K2_s": {"300 K": 13, "600 K": 25, "900 K": 31}, "doping_at_that_power_factor_per_cm3": {"300 K": 4e+20, "600 K": 8e+20, "900 K": 1e+21}, "seebeck_coefficient_at_that_power_factor_microvolt_per_K": {"300 K": 159, "600 K": 173, "900 K": 185}, "gap_of_these_bands_eV": 2.76}, "ground_state": {"method": "r²SCAN", "program": "dft", "energy_above_hull_meV_per_atom": 105, "magnetic_order": "none"}, "notes_on_the_results": {"notes": ["The bands have a gap of 2.76 eV, against a gap of 3.83 eV without spin–orbit coupling.", "Within 0.3 eV of their top, the valence bands have maxima at the zone-boundary point k = (0.5, 0.5, 0.5) (one valley, shared by 2 bands). Here k is in the reciprocal axes of the conventional cell. Valleys with a barrier of under 15 meV between them count as one.", "The highest power factor is sought among the dopings of 10¹⁷ to 10²¹ per cm³ that give the coefficient the carriers' own sign, and leave the Fermi level within 0.5 eV of the gap. At 900 K it is still rising at one of those limits.", "The remaining notes are on the crystal's structure and ground state.", "Without spin–orbit coupling, a wide gap in r²SCAN of an oxide of Bi is typically within about 10% of the measured edge of absorption."]}, "run_times": {"this_property": ["r²SCAN+SOC single point with band energies, 3 runs (12 atoms, 48 k-points): from 11 s (bands at 17 k-points) to 24 s (bands at 63 k-points) on 16 vCPUs, summing to 53 s.", "BoltzTraP2, band interpolation and Boltzmann transport (12 atoms, 6 bands, 195 irreducible k-points): 4 s on 4 vCPUs (Intel Xeon).", "BoltzTraP2, band interpolation and search for valleys (12 atoms, 6 bands, 195 irreducible k-points): 3 s on 4 vCPUs (Intel Xeon).", "Together these used 15 vCPU-minutes."]}}